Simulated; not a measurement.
{"formula": "ZrTi2Al3", "space_group": "Cmmm", "property": "orbital make-up of the electronic states", "method": {"name": "r²SCAN, with Löwdin's projections of the states", "program": "our DFT code", "known_error": "In our tests on 61 crystals, our DFT code and VASP agreed within 0.05 eV on a centre and 1 point on a share nine times in ten, but another choice of orbitals often changes a share by 10 to 60% of itself, and typically moves a centre by 0.1 eV, or by 0.3 for an early metal's d and 0.7 for a metal's p."}, "notes": ["Our DFT code projects the states on free atoms' orbitals, made orthogonal by Löwdin's method, and our own script averages over energy, so counts and shares are approximate.", "A shell's centre is the mean energy of the middle 80% of its filled states, over all its element's atoms, and its marks are the means around their 10% and 90% points. Its count includes its share of the bonds, so a formally empty shell has one too.", "Energies are from the Fermi level, and states are counted down to −17 eV. A shell may have gaps between its marks, so its centre is a mean and needn't be a level. Weight in a distant band can pull a mark far out, and the centre too.", "Densities of states are of both spins, and are converged to about 5%, except beside narrow peaks and in dips. Those at the Fermi level are averaged over about 0.1 eV, so beside a steep edge they take in its tail.", "The rest of the states lies in shells that aren't named, such as most elements' outer s, or in no orbital, as between the atoms. Most metals' empty p shells aren't projected on, so their neighbours' counts and shares take in part of that weight.", "The remaining notes are on the crystal's structure and ground state.", "r²SCAN can give a metal moments that are too large, or that the real one lacks, and can choose the wrong order."], "values": {"filled_shells": {"Zr 4d": {"electrons_per_atom": 3.4, "centre_eV": -1.77, "lower_mark_eV": -4.6, "upper_mark_eV": -0.3}, "Ti 3d": {"electrons_per_atom": 2.9, "centre_eV": -1.49, "lower_mark_eV": -3.8, "upper_mark_eV": -0.3}, "Al 3p": {"electrons_per_atom": 2.3, "centre_eV": -2.88, "lower_mark_eV": -6.4, "upper_mark_eV": -0.9}}, "states_at_the_fermi_level_per_eV_per_atom": 0.48, "mean_states_per_eV_per_atom_in_ranges_from_the_fermi_level": {"−1.5 to 0 eV": 0.7, "−0.3 to 0 eV": 0.68, "0 to 0.3 eV": 0.5, "0 to 1.5 eV": 0.69}, "shares_at_the_fermi_level_percent": {"Ti 3d": 54, "Zr 4d": 22, "Al 3p": 17, "the rest": 8}, "states_at_the_fermi_level_per_eV_per_atom_of_its_element": {"Zr 4d": 0.62, "Ti 3d": 0.77, "Al 3p": 0.16}}, "structure": {"cell": {"a": 4.066, "b": 12.191, "c": 4.17}, "sites": [["Zr", "2a", 0, 0, 0], ["Ti", "4i", 0, 0.3266, 0], ["Al", "2c", 0.5, 0, 0.5], ["Al", "4j", 0, 0.1692, 0.5]], "relaxed_in": "r²SCAN", "starting_structure": "a calculated one from the Alexandria database"}, "ground_state": {"method": "r²SCAN", "program": "our DFT code", "energy_above_hull_meV_per_atom": 21, "magnetic_order": "antiferromagnetic"}, "notes_on_the_results": {"notes": ["Within 1.5 eV of the Fermi level the density of states, per eV and atom and averaged over about 0.1 eV, is highest (0.89) at −0.35 eV. Within 1.5 eV of the Fermi level it is lowest (0.47) at +0.10 eV."]}, "run_times": {"this_property": ["Our DFT code, r²SCAN single point with density of states (12 atoms, 405 k-points, 2,312-point k-mesh for the density of states, spin-polarised): 45 s on 16 vCPUs (AMD EPYC)."]}}